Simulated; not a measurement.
{"formula": "La4RhIn12", "space_group": "Im-3m", "property": "optical response and colour of a metal", "method": {"name": "r²SCAN", "program": "dft", "known_error": "In our tests on 21 metals, its reflectance near 633 nm missed the measured one by 4 percentage points in the median, but by 19 to 28 in copper, TiN and AuAl₂, and in an earlier test by 38 in VN."}, "notes": ["The spectrum is that of independent particles, without local fields or spin–orbit coupling. The free electrons' damping isn't calculated, but taken as 0.1 eV. The transitions between bands are smeared by 0.1 eV, and their lifetimes, which would smooth peaks and dips, are left out.", "A reflectance is a flat surface's at normal incidence, and the colour is that of its mirror reflection in daylight. They and ε are means over polarisations. The film is free-standing and has that mean ε, and the sunlight is AM1.5G. The sphere is far smaller than the wavelength, and a value for a range is a mean over photon energy.", "r²SCAN misplaces the f levels of La, so the transitions from or to them are unreliable.", "The lowest plasmon is taken as the first energy at which ε₁ rises through zero with an ε₂ under 2, or under 5 if that zero is sharp. The strongest peak of energy loss can lie far higher. Over 8 eV ε₁ often grazes zero, so the plasmon can be many eV wide, and another zero could have counted. Its energy hasn't been tested against measurement."], "values": {"unscreened_plasma_energy_of_free_electrons_eV": 3.39, "lowest_plasmon_eV": 12.0, "interband_onset_eV": null, "reflectance_percent": {"450 nm": 62, "550 nm": 65, "633 nm": 65, "650 nm": 65}, "permittivity_at_633_nm": {"ε1": -9.6, "ε2": 26}, "interband_ε2": {"0.5 eV": 82, "0.75 eV": 56, "1 eV": 48, "1.25 eV": 32, "1.5 eV": 33, "2 eV": 25, "3 eV": 9.9, "5 eV": 8.9}, "plasmonic_quality_−ε1/ε2_at_633_nm": 0.37, "colour_CIELAB": {"L*": 84, "a*": -1, "b*": 3, "C*": 3}, "sunlight_absorbed_by_an_opaque_piece_percent": 35, "daylight_through_a_10_nm_film_percent": 19, "absorption_of_a_small_sphere_in_water_um2_per_um3": {"400 to 700 nm": 16, "700 to 1350 nm": 4.1}, "mean_interband_ε2_from_800_to_2500_nm": 47}, "structure": {"cell": {"a": 9.573}, "sites": [["La", "8c", 0.25, 0.25, 0.25], ["Rh", "2a", 0, 0, 0], ["In", "12d", 0.25, 0, 0.5], ["In", "12e", 0.2807, 0, 0]], "relaxed_in": "r²SCAN", "starting_structure": "a calculated one from the Alexandria database"}, "ground_state": {"method": "r²SCAN", "program": "dft", "energy_above_hull_meV_per_atom": 0, "magnetic_order": "none"}, "notes_on_the_results": {"notes": ["With the transitions between bands, the lowest plasmon lies at 12.00 eV, where the mean ε₁ rises through zero and ε₂, with the free electrons' part, is 0.26.", "The mean ε₂ of the transitions between bands is already over 1 at 0.3 eV, the lowest energy that is looked at, so no onset is given. A clear window, in which it stays under 1 just above the plasmon, is looked for only where the plasmon lies under 5 eV.", "The absorption of a small sphere of it in water has no strong, clear peak between 0.5 and 5 eV, but rises to 60 μm² per μm³ by 5 eV. The sphere's plasmon needs ε₁ near −3.5 and a small ε₂."]}, "run_times": {"this_property": ["r²SCAN single point with independent-particle optics (17 atoms, 6×6×6 k-mesh, 284 bands, k·p interpolation between the k-points): 3.6 min on 4 vCPUs (AMD EPYC)."]}}